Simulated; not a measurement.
{"material": "amorphous Lu₀.₇Si₀.₃O₁.₆₅ on GaN", "family": "amorphous insulators on GaN and silicon carbide", "design": {"channel": "GaN", "host": "Lu", "guest": "Si", "share": 0.3, "nitrogen": 0}, "what": "one cell of amorphous Lu₀.₇Si₀.₃O₁.₆₅", "formula": "Lu28O66Si12", "method": "Quenched from the melt with the learned potential PET-MAD, which also gave the vibrations, and relaxed with its cell in r²SCAN (our DFT code). The gap with vibrations is from one snapshot, so its difference from the gap at rest is noisy. A gap is at Γ. It passes over one filled level for every 20 anions, and up to as many empty ones that are spread over fewer than ten atoms. The optical permittivity is from r²SCAN in VASP.", "check_against_measurements": {"summary": "Barriers for holes were compared with 18 photoemission values from three groups, mostly of simple oxides on GaN. A change of insulator within one group's values was 0.63 eV off, against 1.03 eV for predicting no change, but among the metal oxides alone it was hardly better than predicting no change. Barriers for electrons failed the same check (1.6 eV off, no better than no change), and oxynitrides, the interface's own dipole and the other properties are unchecked.", "properties": {"barrier for holes": {"bar": "missed, with an error in a change of 0.63 eV, where 0.5 was allowed and predicting no change gives 1.03", "least_change_taken_as_resolved": "0.65 eV"}}, "failed": {"barrier for electrons": "an error in a change of 1.63 eV, against a bar of 0.50 and 1.60 for predicting no change"}}, "known_limit": "Against 12 measured cases on GaN and SiC, ten of this method's conduction edges were within about 0.8 eV, as often high as low. MgO's was about 3 eV too low, and that of an oxide of Al and Ti 1.5 eV too high. So a change in the barrier for electrons between insulators was no better than predicting none.", "caveats": ["By our own rule, a cell is partly crystallised if its cations' strongest Bragg peak is over half a perfect crystal's. Glassy ones have 0.15 to 0.4 of it, and some lie between.", "The hybrid's gaps of these glasses can miss those of real films by about 2 eV either way. Silica's is 9.9 eV against a measured 8.9 (Afanas'ev and Stesmans, 2000), and MgO's barriers on GaN are 2.3 eV for holes and 0.1 for electrons, against a measured 1.2 and 2.8 (Supardan and colleagues, 2019)."], "quench_ps": 14.1, "partly_crystallised": false, "density_g_cm3": 7.137, "optical_permittivity_zz": 3.147, "gap_ev": {"r2scan": 4.132, "hse06": 5.334, "dielectric_dependent_pbe0": 6.727, "dielectric_dependent_pbe0_with_vibrations": 6.518}, "cations": {"Lu": {"anions_around": 6.143, "median_bond_angstrom": 2.233}, "Si": {"anions_around": 4.0, "median_bond_angstrom": 1.63}}, "largest_force_left_ev_angstrom": 0.055, "structure_from_learned_potential": {"lattice_angstrom": [[11.326, 0.0, 0.0], [0.0, 11.326, 0.0], [0.0, 0.0, 11.326]], "sites_fractional": [["Si", 0.6459, 0.4825, 0.9007], ["Lu", 0.2209, 0.1862, 0.1676], ["Lu", 0.7008, 0.1335, 0.2056], ["Si", 0.5938, 0.0119, 0.9309], ["O", 0.7517, 0.4167, 0.8286], ["Si", 0.2277, 0.3624, 0.8119], ["Si", 0.3822, 0.959, 0.0832], ["Lu", 0.3349, 0.5264, 0.0056], ["O", 0.3563, 0.1741, 0.51], ["O", 0.5638, 0.1226, 0.6305], ["O", 0.8547, 0.7937, 0.4034], ["Si", 0.2437, 0.1699, 0.4241], ["O", 0.411, 0.9262, 0.2223], ["Si", 0.5255, 0.9688, 0.3024], ["O", 0.2989, 0.5909, 0.5975], ["O", 0.3065, 0.4881, 0.8128], ["O", 0.3014, 0.006, 0.7741], ["O", 0.2013, 0.5526, 0.1434], ["O", 0.2381, 0.0671, 0.3245], ["Lu", 0.5337, 0.2461, 0.4758], ["O", 0.7513, 0.354, 0.3137], ["Lu", 0.9394, 0.9164, 0.2861], ["O", 0.5914, 0.2687, 0.1297], ["O", 0.2462, 0.2899, 0.3399], ["O", 0.9924, 0.6201, 0.0348], ["Si", 0.9167, 0.1681, 0.791], ["Lu", 0.6963, 0.7847, 0.317], ["Lu", 0.1236, 0.3786, 0.5152], ["O", 0.9362, 0.2163, 0.9292], ["Lu", 0.1967, 0.6505, 0.7573], ["Lu", 0.4641, 0.7691, 0.5458], ["O", 0.8213, 0.8058, 0.1578], ["O", 0.1306, 0.1053, 0.0118], ["O", 0.1149, 0.4033, 0.8926], ["O", 0.5436, 0.1073, 0.3368], ["O", 0.6443, 0.9458, 0.2253], ["Lu", 0.0675, 0.4371, 0.0775], ["O", 0.1221, 0.7253, 0.505], ["O", 0.0422, 0.5143, 0.6078], ["Lu", 0.3313, 0.4546, 0.2758], ["Lu", 0.1534, 0.7351, 0.0928], ["O", 0.8507, 0.0858, 0.3116], ["O", 0.5333, 0.1273, 0.868], ["O", 0.9476, 0.2728, 0.698], ["Lu", 0.7181, 0.7136, 0.7315], ["Lu", 0.6459, 0.2714, 0.7378], ["O", 0.2627, 0.8936, 0.0418], ["Lu", 0.605, 0.4406, 0.203], ["O", 0.2135, 0.3213, 0.677], ["O", 0.6885, 0.3292, 0.5621], ["Lu", 0.9934, 0.9302, 0.6259], ["O", 0.8655, 0.5303, 0.4107], ["O", 0.4751, 0.335, 0.659], ["O", 0.1018, 0.8314, 0.2429], ["O", 0.4917, 0.9313, 0.9949], ["Si", 0.8814, 0.4156, 0.3258], ["Lu", 0.4563, 0.5134, 0.693], ["O", 0.2999, 0.345, 0.1013], ["O", 0.6203, 0.8308, 0.6297], ["O", 0.7974, 0.569, 0.6335], ["O", 0.8788, 0.7965, 0.6638], ["O", 0.5543, 0.6026, 0.559], ["O", 0.6878, 0.607, 0.2687], ["Lu", 0.3775, 0.1724, 0.7014], ["O", 0.5029, 0.4055, 0.3665], ["Lu", 0.8153, 0.6178, 0.1245], ["Lu", 0.9208, 0.4576, 0.7367], ["O", 0.9192, 0.4685, 0.1959], ["O", 0.8186, 0.7199, 0.9194], ["O", 0.2008, 0.517, 0.4046], ["O", 0.6762, 0.9216, 0.8521], ["O", 0.6896, 0.5156, 0.0323], ["Lu", 0.1515, 0.9653, 0.8933], ["O", 0.1517, 0.8486, 0.7267], ["Lu", 0.6878, 0.4938, 0.4801], ["Lu", 0.8185, 0.9106, 0.9998], ["O", 0.3246, 0.7174, 0.4019], ["Lu", 0.2076, 0.884, 0.3885], ["O", 0.4502, 0.5295, 0.1467], ["Lu", 0.6956, 0.9971, 0.6658], ["O", 0.7764, 0.1384, 0.784], ["O", 0.8531, 0.0442, 0.5813], ["O", 0.0074, 0.628, 0.8055], ["Lu", 0.9345, 0.6629, 0.5274], ["O", 0.0402, 0.9661, 0.4443], ["O", 0.9749, 0.3312, 0.3939], ["Si", 0.2888, 0.8889, 0.6912], ["O", 0.241, 0.6743, 0.9364], ["O", 0.539, 0.8686, 0.4029], ["O", 0.9253, 0.0397, 0.0896], ["O", 0.3109, 0.9171, 0.554], ["Si", 0.9985, 0.1531, 0.0419], ["O", 0.3128, 0.2602, 0.8658], ["O", 0.0014, 0.0481, 0.7859], ["Lu", 0.939, 0.1492, 0.4577], ["O", 0.5351, 0.3901, 0.8979], ["O", 0.3658, 0.7729, 0.7215], ["Lu", 0.4553, 0.2496, 0.0028], ["O", 0.3676, 0.1012, 0.0846], ["O", 0.0365, 0.2548, 0.1375], ["O", 0.6906, 0.0534, 0.0287], ["Si", 0.2329, 0.6363, 0.4767], ["O", 0.1247, 0.1805, 0.5016], ["O", 0.0195, 0.8281, 0.952], ["Si", 0.9608, 0.6999, 0.9166], ["O", 0.5918, 0.5914, 0.8217]]}, "structure_after_r2scan": {"lattice_angstrom": [[11.38, 0.008, -0.215], [0.008, 11.391, 0.283], [-0.215, 0.283, 11.303]], "sites_fractional": [["Si", 0.6551, 0.4754, 0.9009], ["Lu", 0.2254, 0.1878, 0.1635], ["Lu", 0.6921, 0.1317, 0.2061], ["Si", 0.5905, 0.0171, 0.9375], ["O", 0.7623, 0.4131, 0.8349], ["Si", 0.2242, 0.3639, 0.8157], ["Si", 0.3831, 0.9605, 0.0893], ["Lu", 0.3292, 0.5339, 0.0109], ["O", 0.3537, 0.1786, 0.5128], ["O", 0.5605, 0.1223, 0.6388], ["O", 0.854, 0.7886, 0.3937], ["Si", 0.2405, 0.1721, 0.4241], ["O", 0.4068, 0.9266, 0.2321], ["Si", 0.5242, 0.9658, 0.3122], ["O", 0.3093, 0.5976, 0.6033], ["O", 0.3056, 0.487, 0.8208], ["O", 0.3006, 0.0068, 0.7703], ["O", 0.1977, 0.5515, 0.1479], ["O", 0.2357, 0.0701, 0.328], ["Lu", 0.5317, 0.2434, 0.4798], ["O", 0.7495, 0.3581, 0.3185], ["Lu", 0.9363, 0.9161, 0.2753], ["O", 0.5849, 0.2736, 0.1352], ["O", 0.2423, 0.2906, 0.3328], ["O", 0.9902, 0.6221, 0.0337], ["Si", 0.9206, 0.1664, 0.7822], ["Lu", 0.6935, 0.7805, 0.3075], ["Lu", 0.1155, 0.3769, 0.5207], ["O", 0.9404, 0.2127, 0.9189], ["Lu", 0.1952, 0.654, 0.7533], ["Lu", 0.4625, 0.7654, 0.5543], ["O", 0.8123, 0.8101, 0.1483], ["O", 0.1356, 0.1039, 0.0079], ["O", 0.1073, 0.4045, 0.8864], ["O", 0.5426, 0.1014, 0.3485], ["O", 0.6359, 0.9497, 0.229], ["Lu", 0.0638, 0.4389, 0.0787], ["O", 0.1249, 0.7196, 0.5045], ["O", 0.0504, 0.5147, 0.6159], ["Lu", 0.3304, 0.4549, 0.2816], ["Lu", 0.1513, 0.7369, 0.0948], ["O", 0.8526, 0.0873, 0.2967], ["O", 0.5275, 0.1346, 0.8735], ["O", 0.9519, 0.2743, 0.69], ["Lu", 0.7208, 0.7007, 0.7205], ["Lu", 0.6471, 0.268, 0.745], ["O", 0.2663, 0.8928, 0.0444], ["Lu", 0.6024, 0.443, 0.206], ["O", 0.2145, 0.325, 0.6803], ["O", 0.6853, 0.3261, 0.5677], ["Lu", 0.9881, 0.9291, 0.6219], ["O", 0.8682, 0.528, 0.4123], ["O", 0.4749, 0.3343, 0.6593], ["O", 0.0984, 0.8341, 0.2381], ["O", 0.4929, 0.9351, 0.0061], ["Si", 0.8789, 0.4187, 0.3266], ["Lu", 0.459, 0.5065, 0.7022], ["O", 0.3019, 0.3501, 0.0974], ["O", 0.6154, 0.8314, 0.6402], ["O", 0.806, 0.5615, 0.6316], ["O", 0.8778, 0.7919, 0.6544], ["O", 0.5635, 0.6017, 0.5708], ["O", 0.6903, 0.6062, 0.2592], ["Lu", 0.3739, 0.1777, 0.7069], ["O", 0.5029, 0.4069, 0.3699], ["Lu", 0.8128, 0.6217, 0.1169], ["Lu", 0.9337, 0.4522, 0.7463], ["O", 0.9189, 0.4699, 0.1956], ["O", 0.8187, 0.7243, 0.9103], ["O", 0.208, 0.5128, 0.4151], ["O", 0.6679, 0.9341, 0.8561], ["O", 0.692, 0.5071, 0.0345], ["Lu", 0.1543, 0.9666, 0.8897], ["O", 0.1516, 0.8523, 0.7214], ["Lu", 0.6901, 0.4912, 0.4869], ["Lu", 0.8208, 0.9165, 0.9888], ["O", 0.3223, 0.7198, 0.4011], ["Lu", 0.2046, 0.8847, 0.3877], ["O", 0.447, 0.5375, 0.152], ["Lu", 0.6928, 0.9969, 0.665], ["O", 0.7816, 0.1339, 0.7777], ["O", 0.8475, 0.0458, 0.572], ["O", 0.0071, 0.6326, 0.8043], ["Lu", 0.9375, 0.6608, 0.5257], ["O", 0.036, 0.9636, 0.4393], ["O", 0.9741, 0.3298, 0.3922], ["Si", 0.289, 0.8916, 0.69], ["O", 0.2302, 0.6777, 0.9363], ["O", 0.5449, 0.858, 0.4084], ["O", 0.9355, 0.0326, 0.0829], ["O", 0.3123, 0.9174, 0.5514], ["Si", 0.0043, 0.1493, 0.0355], ["O", 0.3061, 0.257, 0.8712], ["O", 0.0027, 0.0468, 0.7793], ["Lu", 0.9402, 0.1445, 0.4455], ["O", 0.5454, 0.3832, 0.8886], ["O", 0.3639, 0.7749, 0.7284], ["Lu", 0.4528, 0.255, 0.0028], ["O", 0.3701, 0.1025, 0.0865], ["O", 0.0393, 0.251, 0.1287], ["O", 0.6933, 0.0581, 0.0315], ["Si", 0.2371, 0.6347, 0.4789], ["O", 0.1248, 0.1787, 0.5018], ["O", 0.0198, 0.8304, 0.946], ["Si", 0.9607, 0.704, 0.9106], ["O", 0.5997, 0.5873, 0.8219]]}, "run_times": ["r²SCAN and HSE06 on the channel's crystal in our DFT code (4 atoms): 11 s on 16 vCPUs (Intel Xeon).", "melt, quench and vibrations of the glass with PET-MAD, 6 runs (106 atoms): 915 to 2,769 s each on 4 vCPUs (AMD EPYC, Intel Xeon).", "r²SCAN relaxation of the glass in our DFT code, 6 runs (106 atoms): 252 to 762 s each on 16 vCPUs (AMD EPYC, Intel Xeon).", "levels of the glass in our DFT code, once with HSE06 and twice with dielectric-dependent PBE0, 6 runs (106 atoms): 599 to 794 s each on 16 vCPUs (Intel Xeon).", "melt and quench of the insulator on the channel with PET-MAD, 10 runs (283 atoms): 1,210 to 1,611 s each on 16 vCPUs (AMD EPYC).", "r²SCAN relaxation of the stack in our DFT code, 10 runs (373 atoms): 487 to 1,482 s each on 16 vCPUs (AMD EPYC, Intel Xeon)."]}